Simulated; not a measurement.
{"formula": "BaAgAuZn", "space_group": "R3m", "property": "Bader charges", "method": {"name": "r²SCAN, with Bader's analysis of the density", "program": "our DFT code", "known_error": "In our tests on over 100 crystals, our DFT code's and VASP's mean charges of an element differed by 0.01 e in the median, and by about 0.3 e at most, in perchlorates, where our DFT code's match a calculation with all the electrons."}, "notes": ["A Bader charge is not an oxidation state: in a salt it's usually smaller, and in an alloy it also counts how the atoms share the space.", "Our own script averages the atoms' charges, and gives any maximum of the density on a bond between two like atoms of a non-metal or metalloid to those atoms.", "Electrons between the atoms, as in an electride, count as an atom's unless the density has a maximum there.", "The values leave out spin–orbit coupling."], "values": {"mean_charges_e": {"Ba": 1.28, "Ag": -0.48, "Au": -0.99, "Zn": 0.2}, "mean_basin_volumes_Å3": {"Ba": 29.4, "Ag": 25.7, "Au": 29.3, "Zn": 18.9}}, "structure": {"cell": {"a": 4.607, "c": 16.858}, "sites": [["Ba", "3a", 0, 0, 0], ["Ag", "3a", 0, 0, 0.1976], ["Au", "3a", 0, 0, 0.7993], ["Zn", "3a", 0, 0, 0.4945]], "relaxed_in": "r²SCAN", "starting_structure": "a calculated one from the Alexandria database"}, "ground_state": {"method": "r²SCAN", "program": "our DFT code", "energy_above_hull_meV_per_atom": 48, "magnetic_order": "none"}, "run_times": {"this_property": ["Our DFT code, r²SCAN single point with Bader charges (4 atoms, 2,646 k-points): 51 s on 4 vCPUs (AMD EPYC)."]}}